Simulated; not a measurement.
{"formula": "Y2MnRuSi2", "space_group": "P-4m2", "property": "orbital make-up of the electronic states", "method": {"name": "r²SCAN, with Löwdin's projections of the states", "program": "our DFT code", "known_error": "In our tests on 61 crystals, our DFT code and VASP agreed within 0.05 eV on a centre and 1 point on a share nine times in ten, but another choice of orbitals often changes a share by 10 to 60% of itself, and typically moves a centre by 0.1 eV, or by 0.3 for an early metal's d and 0.7 for a metal's p."}, "notes": ["Our DFT code projects the states on free atoms' orbitals, made orthogonal by Löwdin's method, and our own script averages over energy, so counts and shares are approximate.", "A shell's centre is the mean energy of the middle 80% of its filled states, over all its element's atoms, and its marks are the means around their 10% and 90% points. Its count includes its share of the bonds, so a formally empty shell has one too.", "Energies are from the Fermi level, and states are counted down to −12 eV, or −17 for Y 4d and Si 3p. A shell may have gaps between its marks, so its centre is a mean and needn't be a level. Weight in a distant band can pull a mark far out, and the centre too.", "Densities of states are of both spins, and are converged to about 5%, except beside narrow peaks and in dips. Those at the Fermi level are averaged over about 0.1 eV, so beside a steep edge they take in its tail.", "The rest of the states lies in shells that aren't named, such as most elements' outer s, or in no orbital, as between the atoms. Most metals' empty p shells aren't projected on, so their neighbours' counts and shares take in part of that weight.", "The d shell of Y is wide enough to take in part of the neighbours' states, so its weight in the filled states and at the Fermi level can be too high.", "The remaining notes are on the crystal's structure and ground state.", "r²SCAN can give a metal moments that are too large, or that the real one lacks, and can choose the wrong order."], "values": {"filled_shells": {"Y 4d": {"electrons_per_atom": 2.1, "centre_eV": -2.03, "lower_mark_eV": -6.3, "upper_mark_eV": -0.3}, "Mn 3d": {"electrons_per_atom": 5.6, "centre_eV": -2.93, "lower_mark_eV": -4.5, "upper_mark_eV": -1.1}, "Ru 4d": {"electrons_per_atom": 7.5, "centre_eV": -2.54, "lower_mark_eV": -4.8, "upper_mark_eV": -0.8}, "Si 3p": {"electrons_per_atom": 3.1, "centre_eV": -2.96, "lower_mark_eV": -4.8, "upper_mark_eV": -0.9}}, "states_at_the_fermi_level_per_eV_per_atom": 0.38, "mean_states_per_eV_per_atom_in_ranges_from_the_fermi_level": {"−1.5 to 0 eV": 0.76, "−0.3 to 0 eV": 0.5, "0 to 0.3 eV": 0.39, "0 to 1.5 eV": 0.68}, "shares_at_the_fermi_level_percent": {"Y 4d": 43, "Ru 4d": 19, "Si 3p": 16, "Mn 3d": 10, "the rest": 12}, "states_at_the_fermi_level_per_eV_per_atom_of_its_element": {"Y 4d": 0.49, "Mn 3d": 0.22, "Ru 4d": 0.44, "Si 3p": 0.18}}, "structure": {"cell": {"a": 3.99, "c": 7.138}, "sites": [["Y", "2g", 0, 0.5, 0.3344], ["Mn", "1a", 0, 0, 0], ["Ru", "1b", 0.5, 0.5, 0], ["Si", "2g", 0, 0.5, 0.7944]], "relaxed_in": "r²SCAN", "starting_structure": "a calculated one from the Open Quantum Materials Database"}, "ground_state": {"method": "r²SCAN", "program": "our DFT code", "energy_above_hull_meV_per_atom": 7, "magnetic_order": "ferromagnetic"}, "notes_on_the_results": {"notes": ["Within 1.5 eV of the Fermi level the density of states, per eV and atom and averaged over about 0.1 eV, is highest (1.06) at −1.40 eV. Within 1.5 eV of the Fermi level it is lowest (0.36) at +0.10 eV."]}, "run_times": {"this_property": ["Our DFT code, r²SCAN single point with density of states (6 atoms, 405 k-points, 2,601-point k-mesh for the density of states, spin-polarised): 31 s on 16 vCPUs (AMD EPYC)."]}}